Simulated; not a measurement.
{"formula": "NiMnCr2O6", "space_group": "R3", "property": "shifts of the vibrations at Γ with pressure", "method": {"name": "harmonic modes at Γ, from force constants by displacements in r²SCAN+U, in cells with 2% less and more volume, with the shape and atoms relaxed, in the same magnetic order", "program": "The DFT code, with our own scripts for the modes and their slopes", "known_error": "We haven't tested a magnet's slopes against measurement, but in 14 insulators without moments, half of 62 measured slopes, all under 10 cm⁻¹ per GPa, were met within 0.4."}, "notes": ["A Grüneisen parameter is −d ln ν/d ln V, and a slope is that times the frequency over the bulk modulus, both at zero pressure and 0 K.", "Polar modes are taken at their transverse frequencies.", "In our tests, two codes' Grüneisen parameters differed by up to 0.15 for lines above 170 cm⁻¹, and mostly by up to 0.4 for those from 90 to 150, and none under 90 was compared.", "The remaining notes are on the crystal's structure and ground state.", "In our tests on oxides, the gap in r²SCAN with a U missed measured ones by 0.5 eV on average, and was about as often too wide as too narrow.", "r²SCAN+U can choose the wrong magnetic order, or give one to a crystal that really has none."], "values": {"highest_mode_slope_cm-1_per_GPa": 4.3, "highest_mode_gruneisen_parameter": 1.45, "least_gruneisen_parameter_of_modes_from_50_cm-1": 0.71, "modes": [{"frequency_cm-1": 212, "symmetry": "A", "allowed_in": "Raman and infrared", "gruneisen_parameter": 1.72, "slope_cm-1_per_GPa": 1.6, "kinetic_energy_and_motion": "Ni 60%, Cr 23%"}, {"frequency_cm-1": 251, "symmetry": "E", "allowed_in": "Raman and infrared", "gruneisen_parameter": 1.79, "slope_cm-1_per_GPa": 2.0, "kinetic_energy_and_motion": "Ni 73%"}, {"frequency_cm-1": 293, "symmetry": "A", "allowed_in": "Raman and infrared", "gruneisen_parameter": 1.01, "slope_cm-1_per_GPa": 1.3, "kinetic_energy_and_motion": "Cr 56%, Mn 22%, Ni 17%"}, {"frequency_cm-1": 309, "symmetry": "E", "allowed_in": "Raman and infrared", "gruneisen_parameter": 1.19, "slope_cm-1_per_GPa": 1.6, "kinetic_energy_and_motion": "Cr 74%, Mn 19%"}, {"frequency_cm-1": 344, "symmetry": "E", "allowed_in": "Raman and infrared", "gruneisen_parameter": 0.71, "slope_cm-1_per_GPa": 1.1, "kinetic_energy_and_motion": "O 86%"}, {"frequency_cm-1": 377, "symmetry": "A", "allowed_in": "Raman and infrared", "gruneisen_parameter": 0.76, "slope_cm-1_per_GPa": 1.3, "kinetic_energy_and_motion": "O 62%, Cr 35%"}, {"frequency_cm-1": 402, "symmetry": "E", "allowed_in": "Raman and infrared", "gruneisen_parameter": 1.13, "slope_cm-1_per_GPa": 2.0, "kinetic_energy_and_motion": "Cr 46%, Mn 33%, O 19%"}, {"frequency_cm-1": 420, "symmetry": "A", "allowed_in": "Raman and infrared", "gruneisen_parameter": 1.48, "slope_cm-1_per_GPa": 2.8, "kinetic_energy_and_motion": "O 48%, Cr 27%, Mn 21%"}, {"frequency_cm-1": 438, "symmetry": "E", "allowed_in": "Raman and infrared", "gruneisen_parameter": 1.05, "slope_cm-1_per_GPa": 2.1, "kinetic_energy_and_motion": "O 93%"}, {"frequency_cm-1": 453, "symmetry": "A", "allowed_in": "Raman and infrared", "gruneisen_parameter": 1.05, "slope_cm-1_per_GPa": 2.1, "kinetic_energy_and_motion": "O 95%"}, {"frequency_cm-1": 499, "symmetry": "E", "allowed_in": "Raman and infrared", "gruneisen_parameter": 1.59, "slope_cm-1_per_GPa": 3.5, "kinetic_energy_and_motion": "O 96%; stretches Cr–O and Mn–O"}, {"frequency_cm-1": 524, "symmetry": "A", "allowed_in": "Raman and infrared", "gruneisen_parameter": 1.79, "slope_cm-1_per_GPa": 4.2, "kinetic_energy_and_motion": "O 63%, Mn 19%, Cr 18%; stretches Cr–O"}, {"frequency_cm-1": 535, "symmetry": "E", "allowed_in": "Raman and infrared", "gruneisen_parameter": 1.68, "slope_cm-1_per_GPa": 4.0, "kinetic_energy_and_motion": "O 75%; stretches Cr–O and Mn–O"}, {"frequency_cm-1": 541, "symmetry": "A", "allowed_in": "Raman and infrared", "gruneisen_parameter": 1.58, "slope_cm-1_per_GPa": 3.8, "kinetic_energy_and_motion": "O 91%; stretches Mn–O and Cr–O"}, {"frequency_cm-1": 579, "symmetry": "E", "allowed_in": "Raman and infrared", "gruneisen_parameter": 1.74, "slope_cm-1_per_GPa": 4.5, "kinetic_energy_and_motion": "O 95%; stretches Cr–O"}, {"frequency_cm-1": 610, "symmetry": "E", "allowed_in": "Raman and infrared", "gruneisen_parameter": 1.76, "slope_cm-1_per_GPa": 4.8, "kinetic_energy_and_motion": "O 96%; stretches Cr–O"}, {"frequency_cm-1": 625, "symmetry": "A", "allowed_in": "Raman and infrared", "gruneisen_parameter": 1.32, "slope_cm-1_per_GPa": 3.7, "kinetic_energy_and_motion": "O 100%; stretches Mn–O"}, {"frequency_cm-1": 656, "symmetry": "A", "allowed_in": "Raman and infrared", "gruneisen_parameter": 1.45, "slope_cm-1_per_GPa": 4.3, "kinetic_energy_and_motion": "O 100%; stretches Cr–O"}], "bulk_modulus_GPa": 224, "percent_change_of_axes_for_1_percent_of_volume": {"a": 0.31, "c": 0.38}}, "structure": {"cell": {"a": 4.967, "c": 13.511}, "sites": [["Ni", "3a", 0, 0, 0], ["Mn", "3a", 0, 0, 0.4914], ["Cr", "3a", 0, 0, 0.2943], ["Cr", "3a", 0, 0, 0.7985], ["O", "9b", 0.0098, 0.2988, 0.3969], ["O", "9b", 0.0235, 0.6753, 0.5582]], "relaxed_in": "r²SCAN+U (U = 2.4 eV on Ni, 1.7 eV on Mn and 1 eV on Cr)", "starting_structure": "a calculated one from the Alexandria database"}, "ground_state": {"method": "r²SCAN+U", "program": "dft", "energy_above_hull_meV_per_atom": 9, "magnetic_order": "ferrimagnetic"}, "notes_on_the_results": {"notes": ["A separate calculation of its harmonic spectrum, by frozen waves, found no imaginary mode at its own wavevectors."]}, "run_times": {"this_property": ["r²SCAN+U relaxation in a fixed cell, 5 runs (10 atoms, 432 k-points, spin-polarised): from 17 s (1 step) to 26 s (5 steps) on 16 vCPUs (AMD EPYC), summing to 1.8 min.", "r²SCAN+U finite-difference Γ-point phonons with their ground state, 3 runs (10 atoms, 196 k-points, spin-polarised): 3.9 to 4.5 min each on 16 vCPUs (Intel Xeon), summing to 12 min.", "Together these used 3.7 vCPU-hours."]}}